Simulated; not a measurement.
{"material": "β-Ga₂O₃/β-Al₀.₂₅In₀.₂₅Ga₁.₅O₃ on β-Al₀.₂₅In₀.₂₅Ga₁.₅O₃(001)", "family": "junctions of β-Ga₂O₃'s alloys", "design": {"substrate": "beta-Al0.25In0.25Ga1.5O3", "face": "001", "first": "beta-Ga2O3", "second": "beta-Al0.25In0.25Ga1.5O3"}, "junction": "β-Ga₂O₃/β-Al₀.₂₅In₀.₂₅Ga₁.₅O₃ on β-Al₀.₂₅In₀.₂₅Ga₁.₅O₃(001)", "structure": "β-gallia", "substrate": "β-Al₀.₂₅In₀.₂₅Ga₁.₅O₃", "face": "(001)", "method": {"program": "dft", "version": "0.2.0 for most permittivities and relaxations of superlattices", "settings": "PAW at 520 eV. Each layer is relaxed in r²SCAN as a strained bulk crystal. Its band edges are those of a dielectric-dependent hybrid, which is PBE0 with its share of exact exchange set once to the inverse of the layer's electronic permittivity in r²SCAN. r²SCAN adds the shifts from a finer k-mesh and from spin–orbit coupling. The potentials at the atoms of an r²SCAN superlattice line up the two layers, whose middles are held while the interfaces relax, and the barriers are the mean of its two interfaces'."}, "check_against_measurements": {"summary": "The barrier for electrons was compared with 10 measured junctions of β-(Al,Ga)₂O₃ on β-Ga₂O₃ (Bhuiyan et al., 2020, 2021 and 2023; Wakabayashi et al., 2018), each a valence offset from photoemission plus measured gaps, with up to 52% Al, which was rounded to eighths. Its mean error was 0.07 eV in a value and 0.12 eV in a change between two junctions, but nine of the ten come from one laboratory and are uncertain by 0.15 to 0.2 eV, and four are on (100), which isn't offered here since its calculated value depends by up to 0.2 eV on where the alloy's cell is cut. The barrier for holes, on which the type of alignment rests, failed its check, and the face's effect, alloys with In or more Al, other substrates and the gaps are unchecked.", "properties": {"barrier for electrons": {"bar": "met", "least_change_taken_as_resolved": "0.2 eV"}}, "failed": {"barrier for holes": "an error in a change of 0.133 eV, against a bar of 0.06 and 0.125 for predicting no change"}}, "warnings": "An alloy is one small ordered cell, the interfaces are undoped, and the atoms don't vibrate. Whether a layer could be grown, or would relax its strain, separate or take another structure, is untested.", "definitions": "The barrier for electrons is the second layer's conduction edge less the first's, and that for holes is the first's valence edge less the second's. Of the four methods, the last is the result, and the only one that the check against measurements speaks of. The substrate only sets the lattice in the plane. Strain is positive under tension, against a lattice that in an alloy is interpolated linearly between calculated ones.", "barriers_from_the_first_layer_into_the_second_eV": {"r²SCAN": {"electrons": 0.043, "holes": -0.043}, "HSE06": {"electrons": 0.016, "holes": -0.046}, "dielectric-dependent hybrid": {"electrons": 0.038, "holes": -0.006}, "that hybrid with spin–orbit coupling": {"electrons": 0.038, "holes": -0.006}}, "calculated_alignment": "between straddling and staggered, as one barrier is under 0.1 eV", "layers": [{"material": "β-Ga₂O₃", "is_an_ordered_model_of_an_alloy": false, "strains_along_the_cell_vectors_in_the_plane_percent": [1.03, 1.02], "principal_strains_in_the_plane_percent": [1.02, 1.03], "strain_along_the_growth_percent": -0.62, "mean_bonds_A": {"Ga–O": 2.007, "Ga–O in tetrahedra": 1.85}, "electronic_permittivity_r2scan": 3.79, "share_of_exact_exchange": 0.264, "orbitals_of_the_edges_r2scan": {"valence": {"O 2p": 0.986, "Ga 3d": 0.012}, "conduction": {"O 2s": 0.315, "O 2p": 0.009, "Ga 4s": 0.666, "Ga 4p": 0.009}}, "gap_eV": {"r²SCAN": 2.893, "HSE06": 4.038, "dielectric-dependent hybrid": 4.896, "that hybrid with spin–orbit coupling": 4.896}, "structure_before_relaxing_A": {"symbols": ["O", "O", "O", "O", "O", "O", "O", "O", "O", "O", "O", "O", "Ga", "Ga", "Ga", "Ga", "Ga", "Ga", "Ga", "Ga"], "cell": [[12.38, 0.0, 0.0], [0.0, 3.07, 0.0], [-1.378174, 0.0, 5.606695]], "positions": [[1.891101, 0.0, 0.616736], [8.081101, 1.535, 0.616736], [5.786289, 0.0, 1.440921], [11.976289, 1.535, 1.440921], [9.635998, 0.0, 2.450126], [3.445998, 1.535, 2.450126], [1.365828, 0.0, 3.156569], [7.555828, 1.535, 3.156569], [5.215537, 0.0, 4.165774], [-0.974463, 1.535, 4.165774], [9.110725, 0.0, 4.989958], [2.920725, 1.535, 4.989958], [7.738053, 0.0, 1.760502], [1.548053, 1.535, 1.760502], [3.263773, 0.0, 3.846193], [9.453773, 1.535, 3.846193], [10.983274, 0.0, 1.149372], [4.793274, 1.535, 1.149372], [0.018552, 0.0, 4.457322], [6.208552, 1.535, 4.457322]]}, "structure_after_relaxing_A": {"symbols": ["O", "O", "O", "O", "O", "O", "O", "O", "O", "O", "O", "O", "Ga", "Ga", "Ga", "Ga", "Ga", "Ga", "Ga", "Ga"], "cell": [[12.38, 0.0, 0.0], [0.0, 3.07, 0.0], [-1.393888, 0.0, 5.606156]], "positions": [[1.854858, 0.0, 0.607757], [8.044858, 1.535, 0.607757], [5.790825, 0.0, 1.445993], [11.980825, 1.535, 1.445993], [9.61976, 0.0, 2.438376], [3.42976, 1.535, 2.438376], [1.366352, 0.0, 3.16778], [7.556352, 1.535, 3.16778], [5.195288, 0.0, 4.160163], [-0.994712, 1.535, 4.160163], [9.131255, 0.0, 4.998399], [2.941255, 1.535, 4.998399], [7.718134, 0.0, 1.758365], [1.528134, 1.535, 1.758365], [3.267978, 0.0, 3.84779], [9.457978, 1.535, 3.84779], [10.99381, 0.0, 1.166445], [4.80381, 1.535, 1.166445], [-0.007698, 0.0, 4.439711], [6.182302, 1.535, 4.439711]]}}, {"material": "β-Al₀.₂₅In₀.₂₅Ga₁.₅O₃", "is_an_ordered_model_of_an_alloy": true, "strains_along_the_cell_vectors_in_the_plane_percent": [0.0, 0.0], "principal_strains_in_the_plane_percent": [0.0, 0.0], "strain_along_the_growth_percent": 0.16, "mean_bonds_A": {"In–O": 2.14, "Al–O": 1.955, "Ga–O": 2.011, "Ga–O in tetrahedra": 1.848}, "electronic_permittivity_r2scan": 3.71, "share_of_exact_exchange": 0.27, "orbitals_of_the_edges_r2scan": {"valence": {"O 2p": 0.985, "Ga 3d": 0.011}, "conduction": {"O 2s": 0.302, "O 2p": 0.036, "In 5s": 0.122, "Al 3s": 0.038, "Ga 4s": 0.487, "Ga 4p": 0.013}}, "gap_eV": {"r²SCAN": 2.893, "HSE06": 4.008, "dielectric-dependent hybrid": 4.928, "that hybrid with spin–orbit coupling": 4.929}, "structure_before_relaxing_A": {"symbols": ["O", "O", "O", "O", "O", "O", "O", "O", "O", "O", "O", "O", "In", "Al", "Ga", "Ga", "Ga", "Ga", "Ga", "Ga"], "cell": [[12.38, 0.0, 0.0], [0.0, 3.07, 0.0], [-1.348384, 0.0, 5.68015]], "positions": [[1.894378, 0.0, 0.624816], [8.084378, 1.535, 0.624816], [5.793945, 0.0, 1.459799], [11.983945, 1.535, 1.459799], [9.649016, 0.0, 2.482226], [3.459016, 1.535, 2.482226], [1.3826, 0.0, 3.197924], [7.5726, 1.535, 3.197924], [5.23767, 0.0, 4.220351], [-0.95233, 1.535, 4.220351], [9.137238, 0.0, 5.055333], [2.947238, 1.535, 5.055333], [7.747407, 0.0, 1.783567], [1.557407, 1.535, 1.783567], [3.284208, 0.0, 3.896583], [9.474208, 1.535, 3.896583], [10.989381, 0.0, 1.164431], [4.799381, 1.535, 1.164431], [0.042234, 0.0, 4.515719], [6.232234, 1.535, 4.515719]]}, "structure_after_relaxing_A": {"symbols": ["O", "O", "O", "O", "O", "O", "O", "O", "O", "O", "O", "O", "In", "Al", "Ga", "Ga", "Ga", "Ga", "Ga", "Ga"], "cell": [[12.38, 0.0, 0.0], [0.0, 3.07, 0.0], [-1.350723, 0.0, 5.689154]], "positions": [[1.855267, 0.0, 0.689841], [8.114694, 1.535, 0.459941], [5.616814, 0.0, 1.367651], [12.089455, 1.535, 1.506473], [9.784693, -0.0, 2.576974], [3.341977, 1.535, 2.42601], [1.357458, 0.0, 3.165947], [7.619156, 1.535, 3.327483], [5.161015, -0.0, 4.138998], [-0.874483, 1.535, 4.291693], [9.281339, -0.0, 5.152354], [2.883675, 1.535, 4.986502], [7.722464, 0.0, 1.797744], [1.530525, 1.535, 1.805012], [3.231987, -0.0, 3.832072], [9.588934, 1.535, 4.002942], [11.103322, -0.0, 1.247394], [4.640288, 1.535, 1.086315], [0.102582, -0.0, 4.574603], [6.141607, 1.535, 4.45559]]}}], "superlattice": {"thicknesses_A": {"β-Al₀.₂₅In₀.₂₅Ga₁.₅O₃": 14.2, "β-Ga₂O₃": 14.0}, "atoms_held": [1, 4, 7, 10, 13, 16, 19, 21, 23, 25, 26, 28, 31, 34, 37, 39, 41, 44, 46, 48, 51, 53, 54, 56, 58, 60, 63, 66, 69, 72, 75, 78, 80, 82, 85, 88, 91, 93, 95, 98], "structure_before_relaxing_A": {"symbols": ["O", "O", "O", "O", "O", "O", "O", "O", "O", "O", "O", "O", "O", "O", "O", "O", "O", "O", "O", "O", "O", "O", "O", "O", "O", "O", "O", "O", "O", "O", "In", "In", "In", "Al", "Al", "Al", "Ga", "Ga", "Ga", "Ga", "Ga", "Ga", "Ga", "Ga", "Ga", "Ga", "Ga", "Ga", "Ga", "Ga", "O", "O", "O", "O", "O", "O", "O", "O", "O", "O", "O", "O", "O", "O", "O", "O", "O", "O", "O", "O", "O", "O", "O", "O", "O", "O", "O", "O", "O", "O", "Ga", "Ga", "Ga", "Ga", "Ga", "Ga", "Ga", "Ga", "Ga", "Ga", "Ga", "Ga", "Ga", "Ga", "Ga", "Ga", "Ga", "Ga", "Ga", "Ga"], "cell": [[12.38, 0.0, 0.0], [0.0, 3.07, 0.0], [5.518473, 0.0, 28.238275]], "positions": [[1.855267, 0.0, 0.689841], [12.884544, 0.0, 6.378995], [11.533821, 0.0, 12.068149], [8.114694, 1.535, 0.459941], [6.763971, 1.535, 6.149095], [5.413248, 1.535, 11.838249], [5.616814, 0.0, 1.367651], [4.266091, 0.0, 7.056805], [2.915368, 0.0, 12.745959], [12.089455, 1.535, 1.506473], [10.738732, 1.535, 7.195627], [9.388009, 1.535, 12.884781], [9.784693, 0.0, 2.576974], [8.43397, 0.0, 8.266128], [7.083247, 0.0, 13.955282], [3.341977, 1.535, 2.42601], [1.991254, 1.535, 8.115164], [13.020531, 1.535, 13.804318], [1.357458, 0.0, 3.165947], [12.386735, 0.0, 8.855101], [7.619156, 1.535, 3.327483], [6.268433, 1.535, 9.016637], [5.161015, 0.0, 4.138998], [3.810292, 0.0, 9.828152], [11.505517, 1.535, 4.291693], [10.154794, 1.535, 9.980847], [9.281339, 0.0, 5.152354], [7.930616, 0.0, 10.841508], [2.883675, 1.535, 4.986502], [13.912952, 1.535, 10.675656], [7.722464, 0.0, 1.797744], [6.371741, 0.0, 7.486898], [5.021018, 0.0, 13.176052], [1.530525, 1.535, 1.805012], [12.559802, 1.535, 7.494166], [11.209079, 1.535, 13.18332], [3.231987, 0.0, 3.832072], [1.881264, 0.0, 9.521226], [9.588934, 1.535, 4.002942], [8.238211, 1.535, 9.692096], [11.103322, 0.0, 1.247394], [9.752599, 0.0, 6.936548], [8.401876, 0.0, 12.625702], [4.640288, 1.535, 1.086315], [3.289565, 1.535, 6.775469], [14.318842, 1.535, 12.464623], [12.482582, 0.0, 4.574603], [11.131859, 0.0, 10.263757], [6.141607, 1.535, 4.45559], [4.790884, 1.535, 10.144744], [10.161106, 0.0, 17.63372], [8.767218, 0.0, 23.239876], [3.971106, 1.535, 17.63372], [14.957218, 1.535, 23.239876], [14.097073, 0.0, 18.471956], [12.703185, 0.0, 24.078112], [7.907073, 1.535, 18.471956], [6.513185, 1.535, 24.078112], [5.546008, 0.0, 19.464339], [16.53212, 0.0, 25.070495], [11.736008, 1.535, 19.464339], [10.34212, 1.535, 25.070495], [11.066488, 0.0, 14.587587], [9.6726, 0.0, 20.193743], [8.278712, 0.0, 25.799899], [4.876488, 1.535, 14.587587], [15.8626, 1.535, 20.193743], [14.468712, 1.535, 25.799899], [14.895424, 0.0, 15.57997], [13.501536, 0.0, 21.186126], [12.107648, 0.0, 26.792282], [8.705424, 1.535, 15.57997], [7.311536, 1.535, 21.186126], [5.917648, 1.535, 26.792282], [6.451391, 0.0, 16.418206], [5.057503, 0.0, 22.024362], [16.043615, 0.0, 27.630518], [12.641391, 1.535, 16.418206], [11.247503, 1.535, 22.024362], [9.853615, 1.535, 27.630518], [16.024382, 0.0, 18.784328], [14.630494, 0.0, 24.390484], [9.834382, 1.535, 18.784328], [8.440494, 1.535, 24.390484], [12.968114, 0.0, 15.267597], [11.574226, 0.0, 20.873753], [10.180338, 0.0, 26.479909], [6.778114, 1.535, 15.267597], [5.384226, 1.535, 20.873753], [16.370338, 1.535, 26.479909], [6.920058, 0.0, 18.192408], [5.52617, 0.0, 23.798564], [13.110058, 1.535, 18.192408], [11.71617, 1.535, 23.798564], [9.692438, 0.0, 15.859518], [8.29855, 0.0, 21.465674], [6.904662, 0.0, 27.07183], [3.502438, 1.535, 15.859518], [14.48855, 1.535, 21.465674], [13.094662, 1.535, 27.07183]]}, "structure_after_relaxing_A": {"symbols": ["O", "O", "O", "O", "O", "O", "O", "O", "O", "O", "O", "O", "O", "O", "O", "O", "O", "O", "O", "O", "O", "O", "O", "O", "O", "O", "O", "O", "O", "O", "In", "In", "In", "Al", "Al", "Al", "Ga", "Ga", "Ga", "Ga", "Ga", "Ga", "Ga", "Ga", "Ga", "Ga", "Ga", "Ga", "Ga", "Ga", "O", "O", "O", "O", "O", "O", "O", "O", "O", "O", "O", "O", "O", "O", "O", "O", "O", "O", "O", "O", "O", "O", "O", "O", "O", "O", "O", "O", "O", "O", "Ga", "Ga", "Ga", "Ga", "Ga", "Ga", "Ga", "Ga", "Ga", "Ga", "Ga", "Ga", "Ga", "Ga", "Ga", "Ga", "Ga", "Ga", "Ga", "Ga"], "cell": [[12.38, 0.0, 0.0], [0.0, 3.07, 0.0], [5.518473, 0.0, 28.238275]], "positions": [[1.829888, -0.0, 0.691107], [12.884544, 0.0, 6.378995], [11.547116, 0.0, 12.063944], [8.174697, 1.535, 0.461493], [6.763971, 1.535, 6.149095], [5.396958, 1.535, 11.833237], [5.633465, -0.0, 1.415168], [4.266091, 0.0, 7.056805], [2.888721, -0.0, 12.739312], [12.075572, 1.535, 1.49313], [10.738732, 1.535, 7.195627], [9.396543, 1.535, 12.879541], [9.791686, 0.0, 2.583053], [8.43397, 0.0, 8.266128], [7.058902, 0.0, 13.903881], [3.334593, 1.535, 2.431061], [1.991254, 1.535, 8.115164], [13.021072, 1.535, 13.822], [1.352019, -0.0, 3.164856], [12.386735, 0.0, 8.855101], [7.620859, 1.535, 3.327587], [6.268433, 1.535, 9.016637], [5.155211, -0.0, 4.153684], [3.810292, 0.0, 9.828152], [11.506627, 1.535, 4.296098], [10.154794, 1.535, 9.980847], [9.281339, 0.0, 5.152354], [7.928448, 0.0, 10.834286], [2.883675, 1.535, 4.986502], [13.904188, 1.535, 10.672936], [7.739795, 0.0, 1.790198], [6.371741, 0.0, 7.486898], [4.979392, -0.0, 13.158805], [1.517335, 1.535, 1.805411], [12.559802, 1.535, 7.494166], [11.223686, 1.535, 13.175938], [3.228587, -0.0, 3.83357], [1.881264, 0.0, 9.521226], [9.58911, 1.535, 4.001153], [8.238211, 1.535, 9.692096], [11.087467, -0.0, 1.230304], [9.752599, 0.0, 6.936548], [8.40406, 0.0, 12.607966], [4.662882, 1.535, 1.12507], [3.289565, 1.535, 6.775469], [14.298328, 1.535, 12.462772], [12.482582, 0.0, 4.574603], [11.134298, 0.0, 10.257612], [6.141607, 1.535, 4.45559], [4.789029, 1.535, 10.135572], [10.184393, 0.0, 17.641173], [8.767218, 0.0, 23.239876], [3.953142, 1.535, 17.636378], [14.957218, 1.535, 23.239876], [14.097073, 0.0, 18.471956], [12.709256, 0.0, 24.084621], [7.907073, 1.535, 18.471956], [6.508112, 1.535, 24.062622], [5.546008, 0.0, 19.464339], [16.547524, 0.0, 25.089583], [11.736008, 1.535, 19.464339], [10.333024, 1.535, 25.053855], [11.048428, 0.0, 14.541213], [9.6726, 0.0, 20.193743], [8.259159, -0.0, 25.790347], [4.883037, 1.535, 14.692314], [15.8626, 1.535, 20.193743], [14.493094, 1.535, 25.789845], [14.867163, 0.0, 15.531722], [13.501536, 0.0, 21.186126], [12.069751, -0.0, 26.774745], [8.749301, 1.535, 15.612214], [7.311536, 1.535, 21.186126], [5.958183, 1.535, 26.813051], [6.485466, 0.0, 16.4347], [5.057503, 0.0, 22.024362], [16.126386, 0.0, 27.68294], [12.638008, 1.535, 16.404257], [11.247503, 1.535, 22.024362], [9.776225, 1.535, 27.583521], [16.024382, 0.0, 18.784328], [14.654646, 0.0, 24.395641], [9.834382, 1.535, 18.784328], [8.421598, 1.535, 24.391012], [12.929988, -0.0, 15.238193], [11.574226, 0.0, 20.873753], [10.149988, -0.0, 26.447936], [6.840482, 1.535, 15.305936], [5.384226, 1.535, 20.873753], [16.405112, 1.535, 26.52362], [6.926934, -0.0, 18.208646], [5.52617, 0.0, 23.798564], [13.102776, 1.535, 18.188854], [11.71617, 1.535, 23.798564], [9.729552, 0.0, 15.864373], [8.29855, 0.0, 21.465674], [6.934139, -0.0, 27.133238], [3.45097, 1.535, 15.883312], [14.48855, 1.535, 21.465674], [13.074873, 1.535, 26.995407]]}}, "run_times": ["r²SCAN relaxation of a strained layer in the DFT code, 2 runs (20 atoms): 14 to 51 s each on 16 vCPUs (AMD EPYC).", "r²SCAN bands and permittivity of a strained layer in the DFT code, 2 runs (20 atoms): 127 to 201 s each on 16 vCPUs (Intel Xeon).", "r²SCAN, HSE06, dielectric-dependent hybrid and spin–orbit levels of a strained layer in the DFT code, 2 runs (20 atoms): 59 to 73 s each on 16 vCPUs (AMD EPYC).", "r²SCAN relaxation of the superlattice (100 atoms): 118 s on 16 vCPUs (Intel Xeon)."]}